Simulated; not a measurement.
{"formula": "SnGe6Se8", "space_group": "R-3", "property": "effective masses", "method": {"name": "r²SCAN+rVV10 without spin–orbit coupling or phonons, as the bare bands' conductivity masses, averaged over each edge's carriers at 300 K", "program": "The DFT code and BoltzTraP2 26.3.1", "known_error": "In our tests against HSE06 with spin–orbit coupling, r²SCAN's mean masses were 8% off for the electrons of 12 semiconductors and 13% off for the holes of nine, which were mostly too light."}, "notes": ["A carrier's mass is the harmonic mean over directions.", "The distance to the next band is the least at one k-point, among the states within 0.1 eV of the edge.", "Coordinates of k are in the reciprocal axes of the conventional cell."], "caution": "The crystal's structure or ground state is in some doubt; see the notes after the results.", "structure": {"cell": {"a": 9.189, "c": 15.942}, "sites": [["Sn", "3a", 0, 0, 0], ["Ge", "18f", 0.0042, 0.2418, 0.3624], ["Se", "6c", 0, 0, 0.2829], ["Se", "18f", 0.0356, 0.7709, 0.0926]], "relaxed_in": "r²SCAN+rVV10", "starting_structure": "a calculated one from the Alexandria database"}, "values": {"electron_mass_mₑ": 0.71, "electron_masses_by_direction_mₑ": {"in the ab plane": 0.51, "along c": 4.0}, "electron_density_of_states_mass_mₑ": 1.4, "effective_density_of_conduction_states_at_300_K_per_cm3": 4.2e+19, "conduction_bottom_at": "near k = (0, 0, 1)", "distance_to_the_next_conduction_band_eV": 1.24, "hole_mass_mₑ": 1.5, "hole_masses_by_direction_mₑ": {"in the ab plane": 2.1, "along c": 0.94}, "hole_density_of_states_mass_mₑ": 5.0, "effective_density_of_valence_states_at_300_K_per_cm3": 2.8e+20, "valence_top_at": "near k = (0.38, −0.31, 1.1)", "distance_to_the_next_valence_band_eV": 0.08}, "ground_state": {"method": "r²SCAN+rVV10", "program": "dft", "energy_above_hull_meV_per_atom": 85, "magnetic_order": "none"}, "notes_on_the_results": {"notes": ["The remaining notes are on the crystal's structure and ground state.", "At its size, the gap in r²SCAN+rVV10 is typically 20 to 40% too narrow, by our tests, and can be under half the real one."]}, "run_times": {"this_property": ["r²SCAN+rVV10 single point with band energies, 6 runs (15 atoms, 4×4×4 k-mesh): from 10 s (bands at 30 k-points) to 49 s (bands at 320 k-points) on 16 vCPUs (Intel Xeon), summing to 3.2 min.", "r²SCAN+rVV10 single point with band energies (15 atoms, 4×4×4 k-mesh, bands at 2 k-points): 17 s on 4 vCPUs (Intel Xeon).", "BoltzTraP2, band interpolation and Boltzmann transport (15 atoms, 4 bands, 560 irreducible k-points): 22 s on 4 vCPUs (AMD EPYC).", "Together these used 54 vCPU-minutes."]}}